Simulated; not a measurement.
{"formula": "TlBi2Br7", "space_group": "P-1", "property": "relaxed structure and formation energy", "method": {"name": "r²SCAN+rVV10", "program": "dft"}, "notes": ["A learned potential took the relaxation's first steps, and DFT finished it. No distortion of lower symmetry was looked for, except any that an order of spins or orbitals brings, so the crystal may be unstable against one.", "The values with spin–orbit coupling rest on a further run, with no atom moved. All the others leave it out. In our tests on four compounds of Pb, formation energies lay 0.12 eV per atom below measured enthalpies on average without the coupling, and 0.03 below with it.", "The hull is built from a list of measured and predicted phases of these elements, in the same method. Most of those were relaxed by a learned potential and then loosely by DFT, which in a few left the potential's cell as it was.", "Without spin–orbit coupling, which lowers free atoms of Tl, Pb, Bi and Po, the cohesive energy is too high.", "A label such as Bi1 counts that element's sites, in the structure's order.", "The formation energy is relative to hcp Tl, rhombohedral Bi and solid Br₂.", "Our list of phases has no other structure of this formula, so none was compared.", "Without spin–orbit coupling, the gap in r²SCAN+rVV10 of a compound of Pb, Bi or Po can be far wider than the real one, as it is in PbTe and Bi₂Te₃.", "With spin–orbit coupling a gap in r²SCAN+rVV10 is usually too narrow, so it needn't be nearer the real one than the gap without."], "caution": "Some of these results are doubtful; see the notes after them.", "values": {"formation_energy_eV_per_atom": -0.842, "energy_above_hull_meV_per_atom": 16, "cohesive_energy_eV_per_atom": 2.62, "band_gap_eV": 2.97, "gap_is_direct": false, "least_direct_gap_eV": 3.11, "density_g_per_cm3": 5.86, "volume_Å3_per_atom": 33.5, "magnetic_order": "none", "formation_energy_with_spin_orbit_eV_per_atom": -0.751, "band_gap_with_spin_orbit_eV": 2.25, "least_direct_gap_with_spin_orbit_eV": 2.36, "dimensions_of_bonding": 3, "is_polar": false, "nearest_neighbours_Å": {"Bi–Br": 2.73, "Tl–Br": 3.37}, "neighbours": {"Tl": "10 Br at 3.37 to 4.00 Å [1 more Br at 4.14 Å]", "Bi1": "6 Br at 2.73 to 3.13 Å [BiBr₆ octahedron, uneven bonds, angles 80 to 111°; 1 more Br at 3.65 Å]", "Bi2": "7 Br at 2.77 to 3.43 Å", "Br1": "2 Bi at 2.76 and 3.43 Å and 2 Tl at 3.40 and 3.89 Å", "Br2": "2 Bi at 2.80 and 3.13 Å (107° apart) and 1 Tl at 3.94 Å", "Br3": "2 Bi at 2.85 and 3.05 Å (100° apart) and 2 Tl at 3.41 and 3.58 Å", "Br4 and Br6": "2 Bi at 2.77 to 3.04 Å (104 to 114° apart) and 1 Tl at 3.42 Å", "Br5": "2 Bi at 2.78 and 3.10 Å (105° apart)", "Br7": "1 Bi at 2.73 Å and 3 Tl (1 at 3.37, 1 at 3.52 and 1 at 4.00 Å)"}, "lowest_mixture_of_other_formulas": [{"formula": "BiBr3", "space_group": "C2/m", "share_of_atoms": 0.6, "formation_energy_eV_per_atom": -0.814, "structure_is_from": "the Materials Project"}, {"formula": "Tl2BiBr5", "space_group": "Pnma", "share_of_atoms": 0.4, "formation_energy_eV_per_atom": -0.925, "structure_is_by_analogy": true}], "energy_above_that_mixture_meV_per_atom": 16}, "structure": {"cell": {"a": 7.287, "b": 9.055, "c": 11.273, "alpha": 75.43, "beta": 72.51, "gamma": 73.86}, "sites": [["Tl", "2i", 0.0618, 0.1585, 0.1186], ["Bi", "2i", 0.3201, 0.633, 0.1568], ["Bi", "2i", 0.4342, 0.2555, 0.5231], ["Br", "2i", 0.0811, 0.2451, 0.804], ["Br", "2i", 0.1921, 0.346, 0.3545], ["Br", "2i", 0.2552, 0.482, 0.9843], ["Br", "2i", 0.2839, 0.9546, 0.6164], ["Br", "2i", 0.3323, 0.5476, 0.6458], ["Br", "2i", 0.2962, 0.8569, 0.3104], ["Br", "2i", 0.357, 0.8763, 0.9578]], "relaxed_in": "r²SCAN+rVV10", "before_relaxation": {"source": "a guess, made by putting other elements into another crystal's structure, and relaxing or resizing it with learned potentials", "space_group": "P-1", "cell": {"a": 7.676, "b": 9.028, "c": 11.529, "alpha": 76.57, "beta": 73.4, "gamma": 73.36}, "sites": [["Tl", "2i", 0.0456, 0.1559, 0.1195], ["Bi", "2i", 0.3169, 0.6391, 0.1407], ["Bi", "2i", 0.4657, 0.2559, 0.513], ["Br", "2i", 0.0625, 0.254, 0.8091], ["Br", "2i", 0.2644, 0.3436, 0.3299], ["Br", "2i", 0.2662, 0.4743, 0.9722], ["Br", "2i", 0.2716, 0.9753, 0.6038], ["Br", "2i", 0.286, 0.5652, 0.6193], ["Br", "2i", 0.335, 0.8543, 0.2888], ["Br", "2i", 0.3349, 0.8861, 0.9525]]}}, "notes_on_the_results": {"notes": ["The crystal's relaxation moved far from the starting structure.", "Through its 10 Br, Tl shares faces with 1 Tl and 2 Bi, edges with 2 Tl and 3 Bi, and corners with 2 Tl and 5 Bi. Through its 6 Br, Bi1 shares faces with 2 Tl, edges with 2 Tl and 1 Bi, and corners with 1 Tl and 3 Bi (Bi–Br–Bi 107 to 128°). Through its 7 Br, Bi2 shares edges with 1 Tl and 2 Bi, and corners with 4 Tl and 3 Bi.", "No moments survive from a start with parallel spins.", "The band gap is indirect, from the zone-boundary point k = (0, 0.5, 0) to Γ. The least direct gap lies at a point near k = (0.45, 0.11, −0.22). Here k is in the reciprocal axes of the conventional cell."], "on_the_method": {"known_error": "On compounds with a large volume per atom in our tests, it missed measured formation enthalpies by 0.06 eV per atom and volumes by 1.7% on average. Its competing phases and elements may have used any of our builds. Put on one zero, their energies agreed within 0.13 meV per atom in nine of ten, but about one magnetic run in fifty ended in another state."}}, "run_times": {"relaxation_and_ground_state": ["The learned potential PET-MAD, first guess at the structure, which DFT may not use (20 atoms): 21 s on 4 vCPUs (AMD EPYC).", "r²SCAN+rVV10 single point (20 atoms, 18 k-points, spin-polarised): 12 s on 16 vCPUs (Intel Xeon).", "r²SCAN+rVV10 single point (20 atoms, 12 k-points): 22 s on 4 vCPUs (Intel Xeon).", "r²SCAN+rVV10 relaxation, 3 runs (20 atoms): from 13 s (18 k-points, 2 steps) to 46 s (18 k-points, 11 steps) on 16 vCPUs (Intel Xeon), summing to 76 s.", "r²SCAN+rVV10 single point with band energies, 3 runs (20 atoms, 18 k-points): from 26 s (bands at 60 k-points) to 56 s (bands at 95 k-points) on 16 vCPUs (Intel Xeon), summing to 1.9 min.", "r²SCAN+rVV10+SOC single point with band energies, 2 runs (20 atoms, 12 k-points): 22 s (bands at 13 k-points) and 39 s (with a search for the band edges over many further k-points) on 16 vCPUs (Intel Xeon).", "Together these used 74 vCPU-minutes."]}}